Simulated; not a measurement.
{"formula": "Rb3Cd2CrCl9", "space_group": "C2/m", "property": "relaxed structure and formation energy", "method": {"name": "r²SCAN+U+rVV10 (U = 1 eV on Cr)", "program": "dft", "known_error": "On oxides and halides with a U in our tests, it missed measured formation enthalpies by 0.03 eV per atom and volumes by 2% on average. Its competing phases and elements may have used any of our builds. Put on one zero, their energies agreed within 0.13 meV per atom in nine of ten, but about one magnetic run in fifty ended in another state."}, "notes": ["A learned potential took the relaxation's first steps, and DFT finished it. No distortion of lower symmetry was looked for, except any that an order of spins or orbitals brings, so the crystal may be unstable against one.", "The hull is built from a list of measured and predicted phases of these elements, in the same method. Most of those were relaxed by a learned potential and then loosely by DFT, which in a few left the potential's cell as it was.", "The energies of the metals with a U, and of O₂, F₂ and Cl₂, each have a shift that is fitted to measured formation enthalpies.", "A label such as Rb1 counts that element's sites, in the structure's order.", "The formation energy is relative to bcc Rb, hcp Cd, Cr's fitted energy and Cl₂'s fitted energy.", "Our list of phases has no other structure of this formula, so none was compared.", "In our tests on five chlorides and bromides, the gap in r²SCAN with a U was up to 1.5 eV too narrow.", "r²SCAN+U+rVV10 can choose the wrong magnetic order, or give one to a crystal that really has none.", "With a U, an order of the d orbitals can distort a crystal far more than it really does."], "caution": "Some of these results are doubtful; see the notes after them.", "values": {"formation_energy_eV_per_atom": -1.738, "energy_above_hull_meV_per_atom": 21, "band_gap_eV": 0.82, "gap_is_direct": false, "least_direct_gap_eV": 1.04, "density_g_per_cm3": 3.52, "volume_Å3_per_atom": 26.77, "magnetic_order": "ferromagnetic", "kind_of_order_is_decided_in_this_method": false, "net_moment_μB_per_formula_unit": 4.0, "dimensions_of_bonding": 3, "is_polar": false, "nearest_neighbours_Å": {"Cr–Cl": 2.41, "Cd–Cl": 2.52, "Rb–Cl": 3.33}, "neighbours": {"Rb1 and Rb2": "12 Cl at 3.33 to 3.94 Å [RbCl₁₂ cuboctahedron]", "Cd": "6 Cl (1 at 2.52, 3 at 2.60 and 2 at 2.64 Å) [CdCl₆ octahedron, angles 85 to 94°]", "Cr": "6 Cl (4 at 2.41 and 2 at 2.70 Å) [CrCl₆ octahedron, uneven bonds]", "Cl1 and Cl2": "2 Cd at 2.60 Å (180° apart) and 4 Rb at 3.53 to 3.64 Å", "Cl3": "1 Cd at 2.52 Å, 1 Cr at 2.70 Å (Cd–Cl–Cr 167°) and 4 Rb (1 at 3.33, 2 at 3.60 and 1 at 3.94 Å)", "Cl4": "1 Cr at 2.41 Å, 1 Cd at 2.64 Å (Cr–Cl–Cd 168°) and 4 Rb at 3.46 to 3.89 Å"}, "lowest_mixture_of_other_formulas": [{"formula": "RbCdCl3", "space_group": "Pnma", "share_of_atoms": 0.667, "formation_energy_eV_per_atom": -1.762, "structure_is_from": "the Materials Project"}, {"formula": "RbCrCl3", "space_group": "C2/c", "share_of_atoms": 0.333, "formation_energy_eV_per_atom": -1.752, "structure_is_from": "the Materials Project"}], "energy_above_that_mixture_meV_per_atom": 21}, "structure": {"cell": {"a": 12.662, "b": 7.162, "c": 8.858, "beta": 90.85}, "sites": [["Rb", "2a", 0, 0, 0], ["Rb", "4i", 0.3301, 0, 0.6773], ["Cd", "4i", 0.3368, 0, 0.1748], ["Cr", "2c", 0, 0, 0.5], ["Cl", "2b", 0, 0.5, 0], ["Cl", "4e", 0.25, 0.25, 0], ["Cl", "4i", 0.1874, 0, 0.3591], ["Cl", "8j", 0.0615, 0.2372, 0.6724]], "relaxed_in": "r²SCAN+U+rVV10 (U = 1 eV on Cr)", "before_relaxation": {"source": "a calculated one from the Alexandria database", "space_group": "P-3m1", "cell": {"a": 7.341, "c": 9.009}, "sites": [["Rb", "1a", 0, 0, 0], ["Rb", "2d", "1/3", "2/3", 0.3315], ["Cd", "2d", "1/3", "2/3", 0.8252], ["Cr", "1b", 0, 0, 0.5], ["Cl", "3e", 0.5, 0, 0], ["Cl", "6i", 0.1603, 0.8397, 0.6574]]}}, "notes_on_the_results": {"notes": ["Another state ties with parallel spins, which are shown by convention.", "The crystal's relaxation began in space group P-3m1 with 15 atoms in the primitive cell, and didn't keep that symmetry.", "Through its 6 Cl, Cd shares corners with 3 Cd (Cd–Cl–Cd 180°) and 3 Cr. Through its 6 Cl, Cr shares corners with 6 Cd. That count leaves out Rb.", "The magnetic order is undecided, since the lowest states are too close to rank with confidence.", "The gap depends on the order: in r²SCAN+U+rVV10 and on the same k-points, another state, with opposed spins and no net moment, has a gap that is 0.17 eV wider.", "Occupations of the d shells' natural orbitals, out of 1 for each spin, with U = 1 eV on Cr: Cr, majority 0.99 × 3, 0.96, 0.27 and minority 0.16, 0.09, 0.06, 0.04 × 2.", "The electrons with a U may settle in several states, and this is the lowest that a search found in this cell. The orbitals with a U have less symmetry than the starting structure, and the atoms were free to follow.", "The band gap is indirect, from the zone-boundary point k = (0, 0, 0.5) to a point near k = (0, 0.49, 0.5). Both edges of the gap belong to the majority spin. The least direct gap within one spin lies at a point near k = (0, 0.41, 0.5). Here k is in the reciprocal axes of the conventional cell."]}, "run_times": {"relaxation_and_ground_state": ["The learned potential PET-OMat, first guess at the structure, which DFT may not use (15 atoms): 10 s on 4 vCPUs (AMD EPYC).", "r²SCAN+U+rVV10 single point, 8 runs (15 atoms, spin-polarised): from 18 s (18 k-points, light settings) to 47 s (36 k-points) on 4 vCPUs (Intel Xeon), summing to 4.8 min.", "r²SCAN+U+rVV10 single point, 16 runs (spin-polarised): from 10 s (15 atoms, 36 k-points) to 57 s (60 atoms, 12 k-points, light settings) on 16 vCPUs (Intel Xeon), summing to 7.2 min.", "r²SCAN+U+rVV10 search for the lowest filling of the orbitals, 3 runs (15 atoms, 9 k-points, spin-polarised, light settings): 27 s to 4.7 min each on 4 vCPUs (Intel Xeon), summing to 5.7 min.", "r²SCAN+U+rVV10 relaxation, 2 runs (15 atoms, spin-polarised): 26 s (4×4×4 k-mesh, 7 steps) and 50 s (48 k-points, 6 steps) on 16 vCPUs (Intel Xeon).", "r²SCAN+U+rVV10 single point with band energies, 3 runs (15 atoms, 120 k-points, spin-polarised): from 22 s (bands at 28 k-points) to 42 s (bands at 87 k-points) on 16 vCPUs (Intel Xeon), summing to 1.7 min.", "Together these used 3.4 vCPU-hours."]}}